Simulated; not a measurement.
{"formula": "Sr3Zn4Ge4", "space_group": "Immm", "property": "optical response and colour of a metal", "method": {"name": "r²SCAN", "program": "dft", "known_error": "In our tests on 21 metals, its reflectance near 633 nm missed the measured one by 4 percentage points in the median, but by 19 to 28 in copper, TiN and AuAl₂, and in an earlier test by 38 in VN."}, "notes": ["The spectrum is that of independent particles, without local fields or spin–orbit coupling. The free electrons' damping isn't calculated, but taken as 0.1 eV. The transitions between bands are smeared by 0.1 eV, and their lifetimes, which would smooth peaks and dips, are left out.", "A reflectance is a flat surface's at normal incidence, and the colour is that of its mirror reflection in daylight. They and ε are means over polarisations. The film is free-standing and has that mean ε, and the sunlight is AM1.5G. The sphere is far smaller than the wavelength, and a value for a range is a mean over photon energy.", "The lowest plasmon is taken as the first energy at which ε₁ rises through zero with an ε₂ under 2, or under 5 if that zero is sharp. The strongest peak of energy loss can lie far higher. Over 8 eV ε₁ often grazes zero, so the plasmon can be many eV wide, and another zero could have counted. Its energy hasn't been tested against measurement."], "caution": "The crystal's structure or ground state is in some doubt; see the notes after the results.", "values": {"unscreened_plasma_energy_of_free_electrons_eV": 2.14, "least_unscreened_plasma_energy_over_polarisations_eV": 1.14, "polarisation_of_plasmon_and_onset": "along a", "lowest_plasmon_eV": 13.13, "interband_onset_eV": null, "reflectance_percent": {"450 nm": 57, "550 nm": 58, "633 nm": 53, "650 nm": 52}, "permittivity_at_633_nm": {"ε1": 19, "ε2": 25}, "interband_ε2": {"0.5 eV": 20, "0.75 eV": 16, "1 eV": 19, "1.25 eV": 17, "1.5 eV": 17, "2 eV": 27, "3 eV": 21, "5 eV": 5.5}, "colour_CIELAB": {"L*": 80, "a*": -3, "b*": -1, "C*": 3}, "sunlight_absorbed_by_an_opaque_piece_percent": 47, "daylight_through_a_10_nm_film_percent": 13, "width_of_hyperbolic_range_eV": 0.0, "absorption_of_a_small_sphere_in_water_um2_per_um3": {"400 to 700 nm": 9.7, "700 to 1350 nm": 3.5}, "mean_interband_ε2_from_800_to_2500_nm": 17}, "structure": {"cell": {"a": 4.68, "b": 6.855, "c": 14.71}, "sites": [["Sr", "2a", 0, 0, 0], ["Sr", "4j", 0.5, 0, 0.3715], ["Zn", "8l", 0, 0.3105, 0.336], ["Ge", "4h", 0, 0.1838, 0.5], ["Ge", "4i", 0, 0, 0.22]], "relaxed_in": "r²SCAN", "starting_structure": "a calculated one from the Alexandria database"}, "ground_state": {"method": "r²SCAN", "program": "dft", "energy_above_hull_meV_per_atom": 64, "magnetic_order": "none"}, "notes_on_the_results": {"notes": ["The free electrons' plasma energy is 2.14 eV (3.0 along a, 1.8 along b and 1.1 along c). The plasmon is given for light polarised along a, where the crystal conducts best. That polarisation's ε₁ first rises through zero at 0.66 eV, but with an ε₂ of 26 that is too damped to count as a plasmon. The lowest zero that is sharp, or has little loss, is the plasmon at 13.13 eV.", "Up to 8 eV, the mean ε₂ of the transitions between bands has a local peak of 33 at 2.2 eV. For light polarised along a, the ε₂ of the transitions between bands is already over 1 at 0.3 eV, the lowest energy that is looked at, so no onset is given. A clear window, in which it stays under 1 just above the plasmon, is looked for only where the plasmon lies under 5 eV.", "At 633 nm, by axis, ε is 7.3 + 17i along a, 30 + 25i along b and 20 + 35i along c. Depending on the polarisation, it reflects 46% along a, 55% along b and 58% along c, a contrast of 12 points.", "The absorption of a small sphere of it in water has no strong, clear peak between 0.5 and 5 eV, but rises to 97 μm² per μm³ by 5 eV. The sphere's plasmon needs ε₁ near −3.5 and a small ε₂.", "From 2.27 eV to 2.82 eV, ε₁ is negative for one polarisation and positive for another, and that is the widest of several such stretches. But to count as hyperbolic it has to be larger in size than ε₂ in both, and no such range is 0.05 eV wide. Within that stretch it comes nearest at 2.56 eV, where ε is 6.7 + 19i along a, 0.14 + 32i along b and −7.8 + 22i along c.", "The remaining notes are on the crystal's structure and ground state.", "Another structure of this formula, one from Alexandria in space group Immm too but with its atoms arranged differently, lies 59 meV per atom below the crystal."]}, "run_times": {"this_property": ["r²SCAN single point with independent-particle optics (11 atoms, 243 k-points, 151 bands, k·p interpolation between the k-points): 80 s on 4 vCPUs (AMD EPYC)."]}}